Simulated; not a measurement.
{"series": "Loss of a proton from Ta(V) with 1 × phosphate, at a net charge of q", "what_changes": "the net charge q, by protons", "about": "These values are gathered from the members' own records, and the series may have further members that aren't given here. A pair of members is compared in the methods that have both. The methods disagree on it if two put it in opposite orders, each by more than any stated margin, and it's otherwise too close to tell if one is within that margin. Signs are counted likewise. A percentage is null where the mean size is within the margin. Agreement between methods doesn't show that they're right.", "quantities": [{"quantity": "pKa, with 12 outer waters", "methods_and_checks": ["Single points in def2-TZVPD and SMD water, with any CCSD(T) in a local approximation (DLPNO) and near its basis limit, on B3LYP-D4's structures and vibrations of the lowest forms that a learned potential proposed, at 25 °C. Any CCSD(T) has ωB97M-V's outer waters. All methods share their arrangements, which scatter by about 6 kJ/mol a solute, so small differences between members may be chance. Against 183 pKa values of complexes and oxoacids that were measured, or follow from measured constants, ωB97M-V's values with 12 outer waters were 1.6 powers of ten off on average (26% of their mean size), with a mean error of −0.3. The other methods' average misses were: PBE0-D3(BJ) 2.2, r²SCAN-D4 2.6, CCSD(T) 2.1 (on 81). Between like-charged cases that differ only in the ion or the ligand, the 1548 changes were off by 55% of their measured mean size, and 90% of the 1221 of a power of ten or more had the right sign. Within one oxidation state, the 563 changes were off by 80% of their measured mean size, and 85% of the 362 of a power of ten or more had the right sign. The check of ωB97M-V, whose marks were 2 powers of ten, 50% and 85%, was missed. ", "The local approximation can err more for a metal's oxo ions than for other species. On seven such reactions it was within 0.04 eV of canonical CCSD(T) for four, and off by 1.0, 2.2 and 2.3 powers of ten for the rest, the last being for HMnO₄'s pKa with no outer waters, which it puts at −2.0 against the canonical −4.3 (about 50% off)."], "members": [{"member": "q = 0", "note": "[Ta(HPO₄)(OH)₃(H₂O)₂] ⇌ [Ta(HPO₄)(OH)₄(H₂O)]⁻ + H⁺.", "ωB97M-V": 6.8, "PBE0-D3(BJ)": 6.6, "r²SCAN-D4": 6.4, "CCSD(T)": 7.1}, {"member": "q = −1", "note": "[Ta(HPO₄)(OH)₄(H₂O)]⁻ ⇌ [TaO(HPO₄)(OH)₃(H₂O)]²⁻ + H⁺.", "ωB97M-V": 2.4, "PBE0-D3(BJ)": 2.8, "r²SCAN-D4": 1.5, "CCSD(T)": -0.1}], "agreement": {"margin": 0.5, "all methods": {"on_each_member's_sign": {"agree": 1, "disagree": 0, "too_close_to_tell": 1}, "on_each_pair's_order": {"agree": 1, "disagree": 0}}, "PBE0-D3(BJ) against ωB97M-V": {"on_each_member's_sign": {"agree": 2, "disagree": 0}, "on_each_pair's_order": {"agree": 1, "disagree": 0}, "mean_difference": 0.1, "mean_absolute_difference_as_percent_of_the_mean_size": 6.5, "mean_absolute_difference_in_changes_between_members_as_percent_of_their_mean_size": 13.6}, "r²SCAN-D4 against ωB97M-V": {"on_each_member's_sign": {"agree": 2, "disagree": 0}, "on_each_pair's_order": {"agree": 1, "disagree": 0}, "mean_difference": -0.65, "mean_absolute_difference_as_percent_of_the_mean_size": 14.1, "mean_absolute_difference_in_changes_between_members_as_percent_of_their_mean_size": 11.4}, "CCSD(T) against ωB97M-V": {"on_each_member's_sign": {"agree": 1, "disagree": 0, "too_close_to_tell": 1}, "on_each_pair's_order": {"agree": 1, "disagree": 0}, "mean_difference": -1.1, "mean_absolute_difference_as_percent_of_the_mean_size": 30.4, "mean_absolute_difference_in_changes_between_members_as_percent_of_their_mean_size": 63.6}}}, {"quantity": "pKa, with no outer waters", "methods_and_checks": ["Single points in def2-TZVPD and SMD water, with any CCSD(T) in a local approximation (DLPNO) and near its basis limit, on B3LYP-D4's structures and vibrations of the lowest forms that a learned potential proposed, at 25 °C. Each species' form was chosen by ωB97M-V, allowing for outer waters, and so needn't be its lowest without them, or in another method. Against 184 pKa values of complexes and oxoacids that were measured, or follow from measured constants, ωB97M-V's values with no outer waters were 3.7 powers of ten off on average (61% of their mean size), with a mean error of −1.6. The other methods' average misses were: PBE0-D3(BJ) 3.7, r²SCAN-D4 3.6, LC-ωPBE-D3(BJ) 3.8, CCSD(T) 4.3 (on 98). Between like-charged cases that differ only in the ion or the ligand, the 1583 changes were off by 91% of their measured mean size, and 87% of the 1256 of a power of ten or more had the right sign. Within one oxidation state, the 564 changes were off by 118% of their measured mean size, and 85% of the 363 of a power of ten or more had the right sign. The check of ωB97M-V, whose marks were 2 powers of ten, 50% and 85%, was missed. ", "The local approximation can err more for a metal's oxo ions than for other species. On seven such reactions it was within 0.04 eV of canonical CCSD(T) for four, and off by 1.0, 2.2 and 2.3 powers of ten for the rest, the last being for HMnO₄'s pKa with no outer waters, which it puts at −2.0 against the canonical −4.3 (about 50% off)."], "members": [{"member": "q = 0", "note": "[Ta(HPO₄)(OH)₃(H₂O)₂] ⇌ [Ta(HPO₄)(OH)₄(H₂O)]⁻ + H⁺.", "ωB97M-V": -0.3, "PBE0-D3(BJ)": 2.4, "r²SCAN-D4": 1.2, "LC-ωPBE-D3(BJ)": 2.2, "CCSD(T)": 1.7}, {"member": "q = −1", "note": "[Ta(HPO₄)(OH)₄(H₂O)]⁻ ⇌ [TaO(HPO₄)(OH)₃(H₂O)]²⁻ + H⁺.", "ωB97M-V": 5.2, "PBE0-D3(BJ)": 7.7, "r²SCAN-D4": 7.0, "LC-ωPBE-D3(BJ)": 8.1, "CCSD(T)": 4.3}], "agreement": {"margin": 0.5, "all methods": {"on_each_member's_sign": {"agree": 1, "disagree": 0, "too_close_to_tell": 1}, "on_each_pair's_order": {"agree": 1, "disagree": 0}}, "PBE0-D3(BJ) against ωB97M-V": {"on_each_member's_sign": {"agree": 1, "disagree": 0, "too_close_to_tell": 1}, "on_each_pair's_order": {"agree": 1, "disagree": 0}, "mean_difference": 2.6, "mean_absolute_difference_as_percent_of_the_mean_size": 94.5, "mean_absolute_difference_in_changes_between_members_as_percent_of_their_mean_size": 3.6}, "r²SCAN-D4 against ωB97M-V": {"on_each_member's_sign": {"agree": 1, "disagree": 0, "too_close_to_tell": 1}, "on_each_pair's_order": {"agree": 1, "disagree": 0}, "mean_difference": 1.65, "mean_absolute_difference_as_percent_of_the_mean_size": 60.0, "mean_absolute_difference_in_changes_between_members_as_percent_of_their_mean_size": 5.5}, "LC-ωPBE-D3(BJ) against ωB97M-V": {"on_each_member's_sign": {"agree": 1, "disagree": 0, "too_close_to_tell": 1}, "on_each_pair's_order": {"agree": 1, "disagree": 0}, "mean_difference": 2.7, "mean_absolute_difference_as_percent_of_the_mean_size": 98.2, "mean_absolute_difference_in_changes_between_members_as_percent_of_their_mean_size": 7.3}, "CCSD(T) against ωB97M-V": {"on_each_member's_sign": {"agree": 1, "disagree": 0, "too_close_to_tell": 1}, "on_each_pair's_order": {"agree": 1, "disagree": 0}, "mean_difference": 0.55, "mean_absolute_difference_as_percent_of_the_mean_size": 52.7, "mean_absolute_difference_in_changes_between_members_as_percent_of_their_mean_size": 52.7}}}]}